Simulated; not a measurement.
{"material": "amorphous AlErO₃ on monolayer MoTe₂", "family": "amorphous insulators on monolayer channels", "design": {"channel": "MoTe2", "host": "Al", "guest": "Er", "share": 0.5, "nitrogen": 0}, "what": "one periodic stack of amorphous AlErO₃ and monolayer MoTe₂, with two interfaces", "formula": "Al30Er30Mo12H8O94Te24", "method": "A stack is periodic, with one perfect trigonal prismatic sheet of 12 formula units between the two faces of a film of the insulator. The film was melted and quenched alone by the learned potential PET-MAD, with every mass set to 25 u, and four hydrogens on each face, which extra anions balance (two H₂O in an oxide). Restraints kept it within 21 Å, the anions apart, and each hydrogen on an anion near its face. That potential, with D3's dispersion, laid the sheet on the film and set the stack's height. Then r²SCAN+rVV10 relaxed its atoms for up to about eight steps at Γ, and r²SCAN at one other k-point lined up the sheet and the film's middle by the potentials at their atoms. The insulator's edges are medians over 6 cells of the glass alone, which PET-MAD quenched and r²SCAN relaxed. They are from PBE0 with 1/ε∞ of exact exchange, in one snapshot of PET-MAD's zero-point and 300 K vibrations. The sheet is cut from the 2H crystal, as r²SCAN+rVV10 relaxes that. Its edges are the free sheet's in HSE06, each moved as spin–orbit coupling moves r²SCAN's. The code is our DFT code, but for the crystal, the spin–orbit shifts and the glass's ε∞, which are VASP's.", "check_against_measurements": {"summary": "This method failed its check, against 20 barriers for holes by photoemission on MoS₂ and WS₂ of one or more layers. A change of insulator was 1.31 eV off (root mean square), where 0.5 was allowed and predicting no change gives 1.28. The values were 1.0 eV off, and the worst, one each of TiO₂ and ZnO, 2.5 eV. Three changes of channel on silica were 0.95 eV off, against 0.57. Six conduction edges by internal photoemission were from 0.4 eV too low to 1.4 eV too high. These figures are from before hydrogen was tethered to the anions in the melt. The channel's gap, which the barrier for electrons subtracts, is unchecked, as are the density, the permittivity and the bonds.", "properties": {}}, "known_limit": "Where our DFT code holds a lanthanide's 4f shell in the core, it uses pslibrary's PAW files with an added f projector. That projector was set by agreement with VASP, so a repeat in VASP isn't wholly independent.", "caveats": ["The barriers rest on the dipoles of the film's faces, which the potential and the assumed amount of hydrogen set, and the standard errors leave that out. The potential feels no long-range field, and nothing keeps a film unpolarised. So a stack's barriers are for the film's middle, between faces whose own can differ by 2 eV. An insulator that is grown on a sheet may meet it quite differently, and its screening of the sheet's gap isn't included.", "A stack has a gap if r²SCAN gives it over 0.3 eV at its one k-point. The others are averaged in, and the mean is unsound if they are the majority.", "The learned potential treated Er as Y. DFT has Er with its 4f shell in the core, so the edges leave out any 4f levels.", "By our own rule, a cell is partly crystallised if its cations' strongest Bragg peak is over half a perfect crystal's. Glassy ones have 0.15 to 0.4 of it, and some lie between.", "The hybrid's gaps of these glasses can miss those of real films by about 2 eV either way. Silica's is 9.9 eV against a measured 8.9 (Afanas'ev and Stesmans, 2000).", "The quick quench leaves defects in some films, such as molecules of water, or silicon with under four anions."], "this_stack": {"electron_barrier_ev": 2.952, "hole_barrier_ev": 2.058, "r2scan_gap_at_one_k_point_ev": 1.415}, "mean_of_all_stacks": {"electron_barrier_ev": 2.323, "hole_barrier_ev": 2.687, "percent_with_a_gap": 100.0}, "partly_crystallised": false, "strongest_bragg_peak_of_the_cations": 0.128, "closest_pair_across_without_hydrogen": {"atoms": "Te–O", "angstrom": 2.87}, "hydrogens_on_no_anion": 0, "quench_ps": 15.3, "structure_from_learned_potential": {"lattice_angstrom": [[12.271, 0.0, 0.0], [-6.135, 10.627, 0.0], [0.0, 0.0, 26.378]], "sites_fractional": [["Mo", 0.1556, 0.6621, 0.0727], ["Te", 0.8217, 0.3291, 0.0053], ["Te", 0.8237, 0.3289, 0.1403], ["Mo", 0.3232, 0.9974, 0.0723], ["Te", 0.9883, 0.6616, 0.0051], ["Te", 0.9919, 0.6617, 0.1424], ["Mo", 0.1552, 0.1618, 0.0731], ["Te", 0.8208, 0.826, 0.0101], ["Te", 0.8233, 0.8289, 0.1423], ["Mo", 0.322, 0.4944, 0.0728], ["Te", 0.9887, 0.1606, 0.0044], ["Te", 0.9909, 0.1629, 0.1418], ["Mo", 0.4904, 0.8303, 0.0732], ["Te", 0.1555, 0.494, 0.0048], ["Te", 0.1535, 0.4926, 0.1395], ["Mo", 0.4904, 0.3296, 0.0737], ["Te", 0.154, 0.9942, 0.0049], ["Te", 0.1581, 0.9969, 0.1415], ["Mo", 0.6535, 0.6585, 0.0752], ["Te", 0.3232, 0.3281, 0.0051], ["Te", 0.322, 0.3288, 0.1412], ["Mo", 0.8237, 0.9978, 0.0743], ["Te", 0.49, 0.662, 0.0056], ["Te", 0.4872, 0.6617, 0.1412], ["Mo", 0.6554, 0.1611, 0.0732], ["Te", 0.3237, 0.8293, 0.0049], ["Te", 0.3221, 0.8314, 0.1396], ["Mo", 0.8225, 0.4973, 0.074], ["Te", 0.4904, 0.1635, 0.0049], ["Te", 0.4889, 0.1614, 0.1416], ["Mo", 0.9918, 0.8279, 0.075], ["Te", 0.6559, 0.4961, 0.0054], ["Te", 0.6557, 0.4944, 0.1429], ["Mo", 0.9884, 0.3257, 0.0723], ["Te", 0.6567, 0.9957, 0.0053], ["Te", 0.6563, 0.9954, 0.1421], ["Er", 0.758, 0.3366, 0.6071], ["Al", 0.2369, 0.9849, 0.7672], ["O", 0.055, 0.2783, 0.3433], ["O", 0.8233, 0.5008, 0.5543], ["O", 0.7133, 0.9849, 0.5596], ["Al", 0.0683, 0.8638, 0.6878], ["O", 0.9765, 0.6005, 0.7577], ["O", 0.1473, 0.7831, 0.671], ["O", 0.9352, 0.2339, 0.4435], ["O", 0.459, 0.5157, 0.6401], ["Al", 0.2414, 0.6478, 0.2882], ["O", 0.4679, 0.7569, 0.5339], ["O", 0.1976, 0.4422, 0.622], ["Er", 0.8621, 0.1462, 0.5232], ["Er", 0.6374, 0.4593, 0.5158], ["Al", 0.3914, 0.7347, 0.7969], ["O", 0.9465, 0.112, 0.6629], ["O", 0.4418, 0.8909, 0.7919], ["Al", 0.0515, 0.3448, 0.4034], ["O", 0.5809, 0.0147, 0.2747], ["Er", 0.4641, 0.6207, 0.4677], ["O", 0.7426, 0.1524, 0.629], ["Er", 0.4017, 0.178, 0.3298], ["Er", 0.814, 0.9405, 0.8185], ["O", 0.8402, 0.837, 0.3929], ["Al", 0.3619, 0.1628, 0.6803], ["Er", 0.8393, 0.8883, 0.6747], ["Er", 0.7099, 0.9735, 0.3204], ["O", 0.2933, 0.554, 0.3155], ["O", 0.8025, 0.209, 0.729], ["O", 0.147, 0.1432, 0.453], ["O", 0.9642, 0.3671, 0.7965], ["O", 0.538, 0.9599, 0.6849], ["O", 0.3628, 0.1115, 0.617], ["O", 0.506, 0.9856, 0.5862], ["O", 0.2474, 0.2123, 0.683], ["O", 0.0876, 0.9153, 0.4546], ["O", 0.8775, 0.9426, 0.3007], ["O", 0.4564, 0.6983, 0.7398], ["O", 0.0283, 0.7665, 0.5561], ["O", 0.2666, 0.6606, 0.2237], ["Al", 0.4414, 0.8848, 0.535], ["Er", 0.5149, 0.1433, 0.4463], ["O", 0.7513, 0.8133, 0.7494], ["O", 0.4639, 0.4657, 0.7386], ["Al", 0.4205, 0.4729, 0.5773], ["O", 0.7369, 0.0748, 0.8131], ["Er", 0.1456, 0.1717, 0.7575], ["O", 0.0748, 0.0215, 0.5499], ["O", 0.5716, 0.278, 0.3858], ["O", 0.1164, 0.007, 0.3541], ["Er", 0.8861, 0.79, 0.8951], ["Er", 0.3193, 0.4996, 0.6959], ["Al", 0.4422, 0.2366, 0.5743], ["O", 0.5693, 0.5762, 0.5497], ["Al", 0.9943, 0.8751, 0.5824], ["O", 0.3366, 0.0235, 0.712], ["O", 0.9917, 0.4454, 0.391], ["Al", 0.7735, 0.8875, 0.439], ["O", 0.3134, 0.2712, 0.2815], ["Al", 0.0363, 0.0086, 0.4867], ["O", 0.9528, 0.3574, 0.6479], ["Al", 0.7819, 0.1462, 0.4139], ["Er", 0.2833, 0.6318, 0.5803], ["O", 0.9089, 0.7508, 0.6941], ["O", 0.2229, 0.6223, 0.8073], ["Er", 0.5829, 0.6239, 0.7898], ["O", 0.1479, 0.5642, 0.7215], ["Al", 0.9564, 0.899, 0.3454], ["Al", 0.8702, 0.2021, 0.6711], ["O", 0.7175, 0.1955, 0.4617], ["O", 0.5745, 0.7588, 0.3204], ["Al", 0.1874, 0.0523, 0.4138], ["O", 0.9677, 0.8963, 0.831], ["O", 0.8359, 0.8183, 0.595], ["Er", 0.8873, 0.7228, 0.7795], ["O", 0.5058, 0.2808, 0.7025], ["O", 0.5851, 0.3611, 0.6004], ["O", 0.643, 0.8496, 0.645], ["O", 0.3277, 0.5053, 0.5323], ["O", 0.34, 0.3039, 0.5662], ["O", 0.5022, 0.9886, 0.3752], ["O", 0.7317, 0.9859, 0.4072], ["Er", 0.6028, 0.4703, 0.6783], ["O", 0.4266, 0.7369, 0.4131], ["O", 0.6226, 0.2526, 0.7907], ["O", 0.2814, 0.8091, 0.5571], ["Al", 0.6364, 0.9931, 0.6181], ["O", 0.0642, 0.2574, 0.555], ["O", 0.4739, 0.6913, 0.8397], ["O", 0.4884, 0.4483, 0.4626], ["Er", 0.1654, 0.8303, 0.3399], ["O", 0.8278, 0.4943, 0.3432], ["O", 0.333, 0.0694, 0.4061], ["O", 0.9616, 0.1229, 0.7834], ["O", 0.8368, 0.9487, 0.9035], ["Al", 0.1218, 0.4627, 0.7763], ["Al", 0.4239, 0.6695, 0.3531], ["O", 0.3606, 0.7834, 0.3196], ["O", 0.5063, 0.4537, 0.8446], ["O", 0.9646, 0.7618, 0.3376], ["Er", 0.0097, 0.5741, 0.6719], ["O", 0.4427, 0.5469, 0.3817], ["Er", 0.6687, 0.7883, 0.5568], ["O", 0.0592, 0.9565, 0.6396], ["Er", 0.1739, 0.8099, 0.4872], ["Al", 0.9643, 0.4917, 0.3297], ["O", 0.1919, 0.3759, 0.7584], ["O", 0.6052, 0.2876, 0.2874], ["Er", 0.7103, 0.2092, 0.254], ["O", 0.915, 0.3709, 0.2832], ["Al", 0.0433, 0.3854, 0.5913], ["Er", 0.3471, 0.914, 0.6433], ["O", 0.0439, 0.6057, 0.4902], ["O", 0.5065, 0.2385, 0.5147], ["O", 0.7039, 0.5265, 0.76], ["Al", 0.4461, 0.9482, 0.3119], ["Al", 0.3972, 0.8611, 0.4139], ["O", 0.4218, 0.9343, 0.4752], ["O", 0.0706, 0.5582, 0.5906], ["O", 0.0989, 0.631, 0.3083], ["O", 0.9046, 0.3366, 0.5463], ["O", 0.3694, 0.7269, 0.6491], ["O", 0.8402, 0.1257, 0.2633], ["O", 0.2322, 0.799, 0.4096], ["O", 0.9099, 0.6396, 0.8582], ["O", 0.2958, 0.1406, 0.7921], ["O", 0.2017, 0.4026, 0.4265], ["Al", 0.6674, 0.3873, 0.3404], ["Er", 0.126, 0.1616, 0.6161], ["O", 0.097, 0.9686, 0.7382], ["O", 0.6269, 0.5051, 0.3571], ["O", 0.8853, 0.9848, 0.4845], ["O", 0.7955, 0.4482, 0.6759], ["O", 0.7355, 0.7177, 0.8444], ["O", 0.1793, 0.8307, 0.7857], ["Er", 0.7971, 0.4063, 0.7595], ["O", 0.359, 0.2959, 0.3786], ["Al", 0.9843, 0.6075, 0.5506], ["Al", 0.9228, 0.2432, 0.3078], ["O", 0.329, 0.9851, 0.2989], ["Er", 0.5855, 0.0643, 0.764], ["O", 0.7733, 0.5083, 0.4527], ["Er", 0.8103, 0.6367, 0.3903], ["Al", 0.8754, 0.2005, 0.7865], ["Er", 0.2261, 0.3184, 0.4948], ["Al", 0.4921, 0.436, 0.397], ["O", 0.6656, 0.7554, 0.472], ["Al", 0.1418, 0.6826, 0.768], ["Er", 0.8845, 0.4195, 0.4672], ["Er", 0.2627, 0.3733, 0.3403], ["Er", 0.485, 0.3148, 0.7861], ["Al", 0.5072, 0.8014, 0.6859], ["O", 0.7887, 0.1802, 0.3495], ["H", 0.3463, 0.667, 0.2161], ["H", 0.919, 0.0037, 0.2741], ["H", 0.6137, 0.7076, 0.3203], ["H", 0.305, 0.2673, 0.2452], ["H", 0.5614, 0.4774, 0.8734], ["H", 0.9782, 0.6231, 0.8618], ["H", 0.7785, 0.9625, 0.9229], ["H", 0.4523, 0.6679, 0.8744]]}, "structure_after_r2scan": {"lattice_angstrom": [[12.271, 0.0, 0.0], [-6.135, 10.627, 0.0], [0.0, 0.0, 26.378]], "sites_fractional": [["Mo", 0.1041, 0.5979, 0.0746], ["Te", 0.7863, 0.2808, 0.0129], ["Te", 0.7836, 0.2781, 0.1368], ["Mo", 0.287, 0.9658, 0.0723], ["Te", 0.953, 0.6126, 0.0037], ["Te", 0.9554, 0.6145, 0.1467], ["Mo", 0.1027, 0.0971, 0.0735], ["Te", 0.7877, 0.7794, 0.0136], ["Te", 0.7878, 0.7812, 0.1366], ["Mo", 0.2853, 0.4617, 0.0746], ["Te", 0.953, 0.1155, 0.0026], ["Te", 0.9536, 0.1124, 0.1456], ["Mo", 0.4687, 0.7809, 0.0736], ["Te", 0.1187, 0.4456, 0.0037], ["Te", 0.1185, 0.4456, 0.1461], ["Mo", 0.4706, 0.2811, 0.0742], ["Te", 0.1176, 0.9463, 0.0019], ["Te", 0.1215, 0.9485, 0.1449], ["Mo", 0.6051, 0.5971, 0.0743], ["Te", 0.2869, 0.2804, 0.0121], ["Te", 0.2854, 0.2785, 0.1359], ["Mo", 0.7871, 0.9637, 0.0738], ["Te", 0.4524, 0.6123, 0.0033], ["Te", 0.4543, 0.6137, 0.1444], ["Mo", 0.6027, 0.0968, 0.0741], ["Te", 0.2857, 0.7802, 0.0115], ["Te", 0.2872, 0.7857, 0.1345], ["Mo", 0.7867, 0.4636, 0.0755], ["Te", 0.4552, 0.1159, 0.002], ["Te", 0.4519, 0.113, 0.1452], ["Mo", 0.9705, 0.7799, 0.0747], ["Te", 0.6218, 0.4476, 0.0031], ["Te", 0.6193, 0.4473, 0.1463], ["Mo", 0.9676, 0.279, 0.075], ["Te", 0.6195, 0.947, 0.0026], ["Te", 0.6197, 0.9456, 0.1453], ["Er", 0.7675, 0.3519, 0.6061], ["Al", 0.2484, 0.9977, 0.7644], ["O", 0.071, 0.2936, 0.3457], ["O", 0.8338, 0.514, 0.5547], ["O", 0.7189, 0.9977, 0.5586], ["Al", 0.0709, 0.8737, 0.6885], ["O", 0.9788, 0.6096, 0.7569], ["O", 0.148, 0.7927, 0.6688], ["O", 0.9471, 0.2483, 0.4444], ["O", 0.4676, 0.5259, 0.639], ["Al", 0.2499, 0.657, 0.2899], ["O", 0.474, 0.7665, 0.5353], ["O", 0.2057, 0.4569, 0.6215], ["Er", 0.8663, 0.1593, 0.5228], ["Er", 0.651, 0.4752, 0.5162], ["Al", 0.3963, 0.7422, 0.7943], ["O", 0.9466, 0.1182, 0.6606], ["O", 0.457, 0.9004, 0.7895], ["Al", 0.0658, 0.3602, 0.4055], ["O", 0.5969, 0.0309, 0.2776], ["Er", 0.475, 0.6347, 0.469], ["O", 0.7473, 0.1664, 0.6268], ["Er", 0.4158, 0.1938, 0.3334], ["Er", 0.8191, 0.9465, 0.8134], ["O", 0.8524, 0.8435, 0.3977], ["Al", 0.3668, 0.1722, 0.677], ["Er", 0.8422, 0.8965, 0.6735], ["Er", 0.7247, 0.988, 0.321], ["O", 0.3032, 0.566, 0.3187], ["O", 0.8079, 0.2177, 0.727], ["O", 0.1623, 0.1597, 0.4555], ["O", 0.9707, 0.3743, 0.7935], ["O", 0.5462, 0.9721, 0.6845], ["O", 0.3707, 0.1227, 0.6138], ["O", 0.5091, 0.9944, 0.5868], ["O", 0.2505, 0.2202, 0.6805], ["O", 0.1026, 0.932, 0.4582], ["O", 0.8899, 0.9544, 0.3062], ["O", 0.457, 0.7013, 0.7368], ["O", 0.0356, 0.7801, 0.5552], ["O", 0.2606, 0.6434, 0.2248], ["Al", 0.4474, 0.8944, 0.5355], ["Er", 0.5291, 0.156, 0.4475], ["O", 0.7471, 0.8185, 0.7473], ["O", 0.4685, 0.4723, 0.7354], ["Al", 0.4331, 0.4868, 0.5757], ["O", 0.746, 0.0821, 0.8097], ["Er", 0.1572, 0.1833, 0.7554], ["O", 0.0795, 0.0346, 0.5518], ["O", 0.587, 0.2884, 0.3874], ["O", 0.1295, 0.0168, 0.3577], ["Er", 0.8765, 0.7896, 0.8908], ["Er", 0.3276, 0.5076, 0.6936], ["Al", 0.4536, 0.2504, 0.5722], ["O", 0.5824, 0.5924, 0.5496], ["Al", 0.9978, 0.8855, 0.5825], ["O", 0.3437, 0.0333, 0.7083], ["O", 0.0032, 0.4589, 0.3933], ["Al", 0.7851, 0.9021, 0.4403], ["O", 0.3253, 0.2856, 0.2861], ["Al", 0.0474, 0.025, 0.4881], ["O", 0.9589, 0.3686, 0.6472], ["Al", 0.7951, 0.1603, 0.4137], ["Er", 0.291, 0.6433, 0.5804], ["O", 0.9108, 0.7643, 0.6962], ["O", 0.2278, 0.6301, 0.8052], ["Er", 0.5818, 0.6299, 0.7854], ["O", 0.1501, 0.5737, 0.7196], ["Al", 0.9691, 0.9086, 0.3503], ["Al", 0.8741, 0.2122, 0.6688], ["O", 0.7285, 0.2031, 0.463], ["O", 0.587, 0.7767, 0.3229], ["Al", 0.2028, 0.0667, 0.417], ["O", 0.9624, 0.8946, 0.828], ["O", 0.839, 0.8286, 0.5949], ["Er", 0.8782, 0.7179, 0.7783], ["O", 0.51, 0.2912, 0.6993], ["O", 0.5955, 0.3758, 0.5997], ["O", 0.6487, 0.8606, 0.6437], ["O", 0.3379, 0.5189, 0.532], ["O", 0.3531, 0.3188, 0.5627], ["O", 0.5128, 0.9999, 0.3771], ["O", 0.7495, 0.0011, 0.4049], ["Er", 0.6077, 0.4782, 0.6763], ["O", 0.4323, 0.748, 0.415], ["O", 0.63, 0.2605, 0.7861], ["O", 0.2864, 0.817, 0.5567], ["Al", 0.6422, 0.0057, 0.6171], ["O", 0.0687, 0.2678, 0.5561], ["O", 0.4779, 0.6959, 0.8364], ["O", 0.5161, 0.4767, 0.4628], ["Er", 0.1789, 0.8456, 0.3407], ["O", 0.8398, 0.5066, 0.3443], ["O", 0.3499, 0.0888, 0.4083], ["O", 0.97, 0.1281, 0.7802], ["O", 0.8214, 0.9379, 0.8985], ["Al", 0.1283, 0.4713, 0.7733], ["Al", 0.4346, 0.6849, 0.3546], ["O", 0.372, 0.7964, 0.3182], ["O", 0.5082, 0.4618, 0.8391], ["O", 0.9789, 0.7727, 0.3413], ["Er", 0.0176, 0.5853, 0.6708], ["O", 0.4549, 0.5627, 0.3829], ["Er", 0.673, 0.8015, 0.5573], ["O", 0.0574, 0.9657, 0.6406], ["Er", 0.1816, 0.8206, 0.4881], ["Al", 0.9776, 0.5059, 0.3318], ["O", 0.1979, 0.3846, 0.7542], ["O", 0.6152, 0.2987, 0.2897], ["Er", 0.727, 0.2247, 0.2619], ["O", 0.931, 0.385, 0.2852], ["Al", 0.051, 0.3985, 0.5913], ["Er", 0.3516, 0.9225, 0.6424], ["O", 0.0536, 0.6183, 0.4905], ["O", 0.5263, 0.258, 0.5137], ["O", 0.7045, 0.5271, 0.7571], ["Al", 0.4591, 0.9628, 0.3135], ["Al", 0.4061, 0.8745, 0.4159], ["O", 0.4306, 0.949, 0.4765], ["O", 0.0795, 0.5709, 0.5909], ["O", 0.1109, 0.6468, 0.3111], ["O", 0.9137, 0.3503, 0.5454], ["O", 0.3748, 0.7422, 0.6478], ["O", 0.8556, 0.1375, 0.2656], ["O", 0.2416, 0.8157, 0.4107], ["O", 0.9089, 0.6449, 0.8575], ["O", 0.3086, 0.1553, 0.7886], ["O", 0.2148, 0.4161, 0.4295], ["Al", 0.6793, 0.3998, 0.3423], ["Er", 0.1223, 0.1663, 0.6169], ["O", 0.1092, 0.9846, 0.7373], ["O", 0.6412, 0.5191, 0.3581], ["O", 0.8974, 0.0045, 0.4846], ["O", 0.8047, 0.4594, 0.6744], ["O", 0.7329, 0.713, 0.8395], ["O", 0.1949, 0.8436, 0.7825], ["Er", 0.8031, 0.4116, 0.7555], ["O", 0.3767, 0.3142, 0.3814], ["Al", 0.9942, 0.6216, 0.5509], ["Al", 0.9406, 0.2571, 0.309], ["O", 0.3429, 0.0021, 0.3021], ["Er", 0.5973, 0.0744, 0.762], ["O", 0.7882, 0.5225, 0.4537], ["Er", 0.8219, 0.6462, 0.3913], ["Al", 0.8846, 0.2076, 0.7834], ["Er", 0.2274, 0.3301, 0.4989], ["Al", 0.5079, 0.4559, 0.3983], ["O", 0.6715, 0.7764, 0.4741], ["Al", 0.1447, 0.6913, 0.7672], ["Er", 0.8969, 0.4336, 0.4682], ["Er", 0.2779, 0.3889, 0.3443], ["Er", 0.4971, 0.327, 0.7817], ["Al", 0.5129, 0.8125, 0.6849], ["O", 0.8005, 0.1962, 0.3491], ["H", 0.3378, 0.6429, 0.2187], ["H", 0.933, 0.0137, 0.2792], ["H", 0.6247, 0.7239, 0.3217], ["H", 0.3091, 0.2743, 0.2503], ["H", 0.5645, 0.4904, 0.8677], ["H", 0.9722, 0.6214, 0.8616], ["H", 0.7564, 0.9463, 0.9153], ["H", 0.4514, 0.6616, 0.8697]]}, "definitions": "The barrier for holes is the channel's valence edge less the insulator's, and that for electrons is the insulator's conduction edge less the channel's. By our own rule, the glass's valence edge passes over one filled level for every 20 anions, which in oxides usually puts it 0.2 to 0.7 eV under the highest, and with nitrogen can put it further. Its conduction edge passes over up to as many empty levels that are spread over fewer than ten atoms.", "run_times": ["r²SCAN and HSE06 on the channel in our DFT code, 2 runs (3 to 12 atoms): 17 to 235 s each on 16 vCPUs (AMD EPYC, Intel Xeon).", "melt, quench and vibrations of the glass with PET-MAD, 6 runs (110 atoms): 2,322 to 3,211 s each on 4 vCPUs (AMD EPYC).", "r²SCAN relaxation of the glass in our DFT code, 6 runs (110 atoms): 105 to 1,560 s each on 16 vCPUs (AMD EPYC, Intel Xeon).", "levels of the glass in our DFT code, once with HSE06 and twice with dielectric-dependent PBE0, 6 runs (110 atoms): 203 to 401 s each on 16 vCPUs (AMD EPYC, Intel Xeon).", "melt and quench of the film with PET-MAD, 16 runs (162 atoms): 2,057 to 3,717 s each on 4 vCPUs (AMD EPYC).", "relaxation of the sheet on the film with PET-MAD and D3, 16 runs (198 atoms): 492 to 860 s each on 4 vCPUs (AMD EPYC, Intel Xeon).", "r²SCAN+rVV10 relaxation of the stack in our DFT code, 15 runs (198 atoms): 114 to 372 s each on 16 vCPUs (AMD EPYC, Intel Xeon).", "r²SCAN+rVV10 relaxation of the stack in our DFT code, with no result as it stopped with an error, 2 runs: 229 to 234 s each on 16 vCPUs (AMD EPYC)."]}